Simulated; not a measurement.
{"formula": "FeOCl", "space_group": "Pmmn", "property": "relaxed structure and ground state", "method": {"name": "r²SCAN", "program": "VASP 6.6.1", "in_general": "The crystal is relaxed with density functional theory in VASP, a plane-wave PAW code, using r²SCAN, a meta-GGA functional, with spin. DFT starts from a learned potential's guess (PET-MAD or PET-OMat) where that lies near the starting structure, and from the starting structure too where the guess goes far. A few collinear magnetic orders are tried wherever a moment survives, and the relaxation keeps the starting symmetry unless such an order lowers it. All this is at 0 K, for perfectly ordered crystals, without zero-point energy, spin–orbit coupling, a Hubbard U or long-range dispersion forces. VASP gives the energies, forces and stresses, and our own optimiser moves the atoms and the cell, with the stress corrected for the finite cutoff."}, "caution": "Some of these results are doubtful; see the notes after them.", "values": {"volume_Å3_per_atom": 16.83, "density_g_per_cm3": 3.53, "formation_energy_eV_per_atom": -1.43, "cohesive_energy_eV_per_atom": 4.35, "band_gap_eV": 1.33, "least_direct_gap_eV": 1.43, "magnetic_order": "antiferromagnetic", "net_spin_moment_μB_per_formula_unit": 0.0, "largest_atomic_spin_moment_μB": 3.75}, "structure": {"origin_choice": 2, "cell": {"a": 3.322, "b": 3.739, "c": 8.131}, "sites": [["Fe", "2a", 0.25, 0.25, 0.1122], ["O", "2b", 0.25, 0.75, 0.0464], ["Cl", "2b", 0.25, 0.75, 0.68]], "relaxed_in": "r²SCAN", "starting_structure": "a measured one from the Crystallography Open Database", "before_relaxation": {"space_group": "Pmmn", "origin_choice": 2, "cell": {"a": 3.302, "b": 3.78, "c": 7.917}, "sites": [["Fe", "2a", 0.25, 0.25, 0.1157], ["O", "2b", 0.25, 0.75, 0.0483], ["Cl", "2b", 0.25, 0.75, 0.67]]}}, "measured": ["Measured at an unlisted temperature: a = 3.302 Å, b = 3.780 Å and c = 7.917 Å (Lind, Acta Crystallographica B 26, 1058, 1970; COD 2106381). The relaxed volume is 2.2% larger. In the measured cell, the relaxed fractional coordinates put every atom within 0.08 Å of its measured place."], "notes_on_the_results": {"notes": ["Relaxed FeOCl: space group Pmmn, 6 atoms in the primitive cell, 16.83 Å³ per atom, 3.53 g/cm³", "Neighbours: Fe has 4 O (2 at 1.94 and 2 at 2.10 Å) and 2 Cl at 2.37 Å [FeO₄Cl₂ octahedron, angles 80 to 104°]. O has 4 Fe (2 at 1.94 and 2 at 2.10 Å). Cl has 2 Fe at 2.37 Å (89° apart). The shortest Fe–Fe distance is 3.10 Å.", "The strongest bonds, judged by their lengths, form layers, and the shortest contact between those is Cl–Cl at 3.85 Å.", "Formation energy: −1.430 eV per atom, from ferromagnetic bcc Fe (space group Im-3m), O₂ molecules and Cl₂ molecules.", "Cohesive energy: 4.35 eV per atom, from free atoms. The elements' own are Fe 4.66, O 2.81, Cl 1.28. These all leave out spin–orbit coupling, which usually lowers a free atom's energy more than a bound one's, and so would probably lower the crystal's cohesive energy by up to about 0.03 eV per atom.", "Magnetism: antiferromagnetic, with no net moment. Spins are opposed in half of the Fe–Fe pairs at 3.10 Å and in all at 3.32 Å. The spins form alternating (110) layers, 2.5 Å apart. The pairs that O bridges at over 140° are Fe–O–Fe at 3.74 Å (148°), all opposed. The moments within atomic spheres, whose radii are about 0.4 of each atom's shortest bond and so grow with it, are Fe ±3.75 μB.", "This is the lowest state found from nine collinear starts. On the structure relaxed from parallel spins, rougher runs with fewer k-points give the states these energies in meV per Fe, by the share of Fe–Fe pairs that are opposed: this order (half at 3.09 Å, all at 3.28 Å, all at 3.85 Å and half at 6.87 Å), −156; half at 3.09 Å, none at 3.28 Å, all at 3.85 Å and half at 6.87 Å, −155; 1/4 at 3.09 Å, half at 3.28 Å, half at 3.85 Å and 3/4 at 6.87 Å, −90; half at 3.09 Å, all at 3.28 Å, none at 3.85 Å and half at 6.87 Å, −38; parallel, 0. With each relaxed and with the full k-points, this state lies 176 meV per Fe below parallel spins. The list leaves out further states, from −29 up.", "By our own fit to the orders' energies, the couplings compete. So a non-collinear order, which this search leaves out, may be lower.", "This order strains the crystal by up to 0.6%, which is averaged out in the structure above.", "Band gap (r²SCAN): 1.33 eV, indirect. The least direct gap is 1.43 eV. That is in the zone of the magnetic cell, which is twice as large as the crystal's primitive cell and folds its bands."], "on_the_method": {"caveats": ["By our own fit to the orders' energies, the couplings compete. So a non-collinear order, which this search leaves out, may be lower."]}}, "run_times": {"this_calculation": ["VASP, r²SCAN single point, 14 runs: from 74 s (6 atoms, 80 k-points, light settings) to 7.4 min (12 atoms, 54 k-points, spin-polarised, light settings) on 4 vCPUs (AMD EPYC), summing to 57 min.", "VASP, r²SCAN single point (24 atoms, 32 k-points, spin-polarised, light settings): 10 min on 16 vCPUs (AMD EPYC).", "The learned potential PET-OMat, finite-difference Hessian to precondition DFT's relaxation, 4 runs: from 6 s (6 atoms) to 9 s (12 atoms) on 4 vCPUs (AMD EPYC), summing to 30 s.", "VASP, r²SCAN relaxation, 4 runs (spin-polarised): from 4.4 min (6 atoms, 80 k-points, 4 steps) to 16 min (12 atoms, 32 k-points, 5 steps) on 16 vCPUs, summing to 39 min.", "VASP, r²SCAN single point with band energies (12 atoms, 100 k-points, bands at 189 k-points, spin-polarised): 26 min on 16 vCPUs (AMD EPYC).", "Together these used 24 vCPU-hours."]}}